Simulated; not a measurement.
{"formula": "CuTi2S4", "space_group": "Fd-3m", "property": "surface energy and work function", "of": {"face": "(1 1 1)", "terminations": ["Ti, with Cu at 0.72 Å beneath it as cut", "Cu, with 4 S at 0.76 Å beneath it as cut"]}, "method": {"name": "r²SCAN on a slab", "program": "dft", "known_error": "In our r²SCAN tests on four faces of Fe and Ni, work functions were 0.25 to 1.0 eV too low, and Fe's mean surface energy matched measurement; other magnets' are untested."}, "notes": ["Those differ slightly, which adds to the error of any difference between the runs, and can by itself fail a check.", "The slab was started in the crystal's magnetic order, and no other was tried at the face.", "The surface stress is rough: in our test on one face of a metal, it went from 0.8 to 1.9 N/m with the mesh and the thickness.", "The moments are sizes, for each element's outermost atoms, however deep those lie. Each is within a sphere whose radius is about 0.4 of its atom's shortest bond, so a change in that bond at the face changes the value by that alone.", "The cut breaks 7.0 Ti–S (2.45 Å) and 4.6 Cu–S (2.24 Å) bonds per nm², for the two new faces together.", "The slab's two sides differ, so its energy and stress are their means, and any pair of numbers is in the order of the terminations.", "The slab is bare and stoichiometric. A learned potential (PET-OMat) chose its cut and starting positions, from which r²SCAN relaxed it, with its middle held. A reconstruction may have been missed, and no other thickness was tried.", "The remaining notes are on the crystal's structure and ground state.", "Without a U, r²SCAN can turn an insulating sulfide or selenide with moments into a metal, as r²SCAN did GaV₄S₈ in our tests, though most such metals had no gap in HSE06 either."], "caution": "The crystal's structure or ground state is in some doubt; see the notes after the results.", "values": {"mean_surface_energy_J_per_m2": 0.85, "work_function_eV": [3.24, 5.49], "mean_tensile_surface_stress_averaged_over_directions_N_per_m": -1.0, "outer_atoms_move_out_from_slab_middle_A": [{"Ti": -0.39}, {"Cu": -0.79}], "moment_within_spheres_of_topmost_atoms_μB": [{"Ti": 0.86}, {"Ti": 0.02}], "their_moment_within_spheres_in_the_crystal_μB": [{"Ti": 0.31}, {"Ti": 0.31}]}, "structure": {"origin_choice": 2, "cell": {"a": 9.982}, "sites": [["Cu", "8a", 0.125, 0.125, 0.125], ["Ti", "16d", 0.5, 0.5, 0.5], ["S", "32e", 0.2547, 0.2547, 0.2547]], "relaxed_in": "r²SCAN", "starting_structure": "a measured one from the Crystallography Open Database", "slab": {"atoms": 28, "thickness_A": 11.5, "surface_cell": {"a": 7.06, "b": 7.06, "gamma": 120.0}}}, "ground_state": {"method": "r²SCAN", "program": "dft", "energy_above_hull_meV_per_atom": 0, "magnetic_order": "ferromagnetic"}, "notes_on_the_results": {"notes": ["Another cut of this face gives 0.81 J/m².", "The remaining notes are on the crystal's structure and ground state.", "Only estimates put some other structures of this formula higher, so one may still be lower. They rest partly on a stored DFT result in the DFT code's r²SCAN+rVV10, shifted by a fit to the scale of the DFT code's r²SCAN, and partly on a structure that a learned potential relaxed, and DFT didn't.", "DFT often gives a metal weak moments that the real one lacks, so this one's may not be real."]}, "run_times": {"this_property": ["The learned potential PET-OMat, first guess at the structure, which DFT may not use (14 atoms): 8 s on 4 vCPUs (AMD EPYC).", "The learned potential PET-OMat, screening and relaxations of candidate slabs, 4 runs: from 70 s (at most 96 atoms, 1 face) to 3.6 min (at most 96 atoms, 7 faces) on 16 vCPUs, summing to 9.0 min.", "r²SCAN relaxation in a fixed cell, 4 runs (spin-polarised, cell with vacuum): from 57 s (28 atoms, 36 k-points, 5 steps) to 7.9 min (84 atoms, 18 k-points, 7 steps) on 16 vCPUs (AMD EPYC), summing to 14 min.", "r²SCAN single point, 10 runs (spin-polarised): from 31 s (14 atoms, 768 k-points) to 6.0 min (84 atoms, 32 k-points, cell with vacuum) on 16 vCPUs (AMD EPYC), summing to 22 min.", "r²SCAN relaxation in a fixed cell, with its SCF unconverged (42 atoms, 24 k-points, spin-polarised, cell with vacuum): 43 min on 16 vCPUs (AMD EPYC).", "r²SCAN relaxation in a fixed cell (42 atoms, 24 k-points, spin-polarised, cell with vacuum, 7 steps): 65 min on 32 vCPUs (AMD EPYC).", "Together these used 58 vCPU-hours.", "These runs were for 5 cuts of its faces together."]}}